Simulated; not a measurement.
{"formula": "C6H12CaN4O9S2", "space_group": "P-1", "property": "orbital make-up of the electronic states", "method": {"name": "r²SCAN+rVV10, with Löwdin's projections of the states", "program": "our DFT code", "known_error": "In our tests on 61 crystals, our DFT code and VASP agreed within 0.05 eV on a centre and 1 point on a share nine times in ten, but another choice of orbitals often changes a share by 10 to 60% of itself, and typically moves a centre by 0.1 eV, or by 0.3 for an early metal's d and 0.7 for a metal's p."}, "notes": ["Our DFT code projects the states on free atoms' orbitals, made orthogonal by Löwdin's method, and our own script averages over energy, so counts and shares are approximate.", "A shell's centre is the mean energy of the middle 80% of its filled states, over all its element's atoms, and its marks are the means around their 10% and 90% points. Its count includes its share of the bonds, so a formally empty shell has one too.", "Energies are from the valence-band top, and states are counted down to −12 eV. A shell may have gaps between its marks, so its centre is a mean and needn't be a level. Weight in a distant band can pull a mark far out, and the centre too.", "The shares of the highest filled and the lowest empty state are means over any states that are degenerate with them. Those within 0.3 eV can differ, since a flatter band nearby can outweigh that state.", "The rest of the states lies in shells that aren't named, such as most elements' outer s, or in no orbital, as between the atoms. Most metals' empty p shells aren't projected on, so their neighbours' counts and shares take in part of that weight.", "The empty d shell of Ca is projected on for the shares, and not for the counts.", "The d shell of Ca is wide enough to take in part of the neighbours' states, so its weight in the filled states can be too high.", "The remaining notes are on the crystal's structure and ground state.", "The gap in r²SCAN+rVV10 is typically 20 to 30% too narrow, by our tests."], "caution": "Some of these results are doubtful; see the notes after them.", "values": {"filled_shells": {"C 2p": {"electrons_per_atom": 2.8, "centre_eV": -4.39, "lower_mark_eV": -9.3, "upper_mark_eV": -0.3}, "O 2p": {"electrons_per_atom": 4.9, "centre_eV": -3.15, "lower_mark_eV": -6.9, "upper_mark_eV": -0.8}, "N 2p": {"electrons_per_atom": 3.4, "centre_eV": -4.43, "lower_mark_eV": -9.8, "upper_mark_eV": -0.5}, "H 1s": {"electrons_per_atom": 0.5, "centre_eV": -6.6, "lower_mark_eV": -9.6, "upper_mark_eV": -4.0}, "S 3p": {"electrons_per_atom": 1.5, "centre_eV": -6.89, "lower_mark_eV": -11.2, "upper_mark_eV": -4.6}}, "shares_within_0.3_eV_of_the_valence_band_top_percent": {"C 2p": 55, "N 2p": 27, "O 2p": 17, "the rest": 1}, "shares_within_0.3_eV_of_the_conduction_band_bottom_percent": {"N 2p": 45, "C 2p": 44, "Ca 3d": 1, "O 2p": 1, "S 3p": 1, "the rest": 7}, "shares_of_the_highest_filled_state_percent": {"C 2p": 57, "N 2p": 29, "O 2p": 14, "the rest": 1}, "shares_of_the_lowest_empty_state_percent": {"N 2p": 46, "C 2p": 44, "Ca 3d": 1, "O 2p": 1, "S 3p": 1, "the rest": 7}}, "structure": {"cell": {"a": 5.866, "b": 9.164, "c": 12.787, "alpha": 76.14, "beta": 89.77, "gamma": 79.45}, "sites": [["Ca", "2i", 0.189, 0.0572, 0.2004], ["C", "2i", 0.1292, 0.4473, 0.1277], ["C", "2i", 0.2053, 0.448, 0.6478], ["C", "2i", 0.2243, 0.5802, 0.1021], ["C", "2i", 0.2929, 0.5822, 0.6253], ["C", "2i", 0.4616, 0.5308, 0.1197], ["C", "2i", 0.4659, 0.4632, 0.3797], ["O", "2i", 0.0289, 0.8608, 0.3262], ["O", "2i", 0.0785, 0.2211, 0.4497], ["O", "2i", 0.0967, 0.8114, 0.9404], ["O", "2i", 0.1009, 0.7913, 0.719], ["O", "2i", 0.1655, 0.2386, 0.9131], ["O", "2i", 0.1902, 0.8588, 0.1113], ["O", "2i", 0.2906, 0.8675, 0.5528], ["O", "2i", 0.449, 0.975, 0.3545], ["O", "2i", 0.4538, 0.974, 0.8816], ["N", "2i", 0.2948, 0.324, 0.1592], ["N", "2i", 0.3885, 0.3344, 0.6554], ["N", "2i", 0.4095, 0.6147, 0.3614], ["N", "2i", 0.4946, 0.378, 0.1524], ["H", "2i", 0.0497, 0.5639, 0.8755], ["H", "2i", 0.0296, 0.136, 0.603], ["H", "2i", 0.0312, 0.4266, 0.6586], ["H", "2i", 0.1505, 0.7676, 0.3403], ["H", "2i", 0.3364, 0.3915, 0.3966], ["H", "2i", 0.3439, 0.9065, 0.9049], ["H", "2i", 0.3732, 0.9393, 0.4217], ["H", "2i", 0.3536, 0.6949, 0.8187], ["H", "2i", 0.39, 0.2201, 0.6651], ["H", "2i", 0.3815, 0.0693, 0.8989], ["H", "2i", 0.3988, 0.4055, 0.8877], ["H", "2i", 0.4465, 0.9633, 0.6256], ["S", "2i", 0.0735, 0.7666, 0.0587], ["S", "2i", 0.1376, 0.7674, 0.6093]], "relaxed_in": "r²SCAN+rVV10", "starting_structure": "a measured one from the Crystallography Open Database"}, "ground_state": {"method": "r²SCAN+rVV10", "program": "our DFT code", "energy_above_hull_meV_per_atom": 192, "magnetic_order": "none"}, "notes_on_the_results": {"notes": ["What a shell has below the lowest energy that is counted, as in the 2s bands of N, O and F, is left out, so its count can be short. That limit may run through a band here, so the marks and centres of S 3p may depend on it."]}, "run_times": {"this_property": ["Our DFT code, r²SCAN+rVV10 single point with density of states, 2 runs (68 atoms, 45 k-points, 350-point k-mesh for the density of states): 3.8 to 3.9 min each on 16 vCPUs (AMD EPYC).", "Of these, the runs added for the analysis of the shells (methods run: r²SCAN+rVV10) used 61 vCPU-minutes.", "Of these, the runs added for the analysis of the band edges (methods run: r²SCAN+rVV10) used 62 vCPU-minutes.", "A calculation may also rest on runs that weren't added for it."]}}